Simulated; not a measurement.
{"formula": "BaCaSn2O6", "space_group": "Pmn2_1", "property": "Mössbauer parameters", "of": {"nucleus": "119Sn"}, "method": {"name": "r²SCAN", "program": "dft", "known_error": "In our tests its isomer shifts missed 27 measured ones by 0.12 mm/s on average, and its splittings were typically a quarter off, and too large for tin(II)."}, "notes": ["The parameters are for atoms at rest. Velocities are for the γ ray of 23.87 keV. The splitting has the sign of eQVzz, for the excited level's tabulated quadrupole moment Q of −132 mb (Stone, IAEA, INDC(NDS)-0833, 2021).", "The isomer shift is against CaSnO₃ or SnO₂, from the density at the nucleus by a straight line that is fitted to the measured shifts of 27 sites. How well it ranks similar crystals hasn't been tested.", "Spin–orbit coupling is left out, which can move the gradients at and beside Sn. In our tests it moved some heavy elements' by next to nothing, and Bi's in Bi₂Se₃ by over half.", "The remaining notes are on the crystal's structure and ground state.", "The gap of an oxide of Zn, Cd, In or tetravalent Sn in r²SCAN is often half the real one."], "structure": {"cell": {"a": 8.077, "b": 5.786, "c": 5.717}, "sites": [["Ba", "2a", 0, 0.2429, 0], ["Ca", "2a", 0, 0.702, 0.4816], ["Sn", "4b", 0.2489, 0.7552, 0.998], ["O", "2a", 0, 0.2803, 0.5459], ["O", "2a", 0, 0.7591, 0.9039], ["O", "4b", 0.2039, 0.9614, 0.2895], ["O", "4b", 0.2177, 0.4923, 0.2402]], "relaxed_in": "r²SCAN", "starting_structure": "a calculated one from the Open Quantum Materials Database"}, "values": {"sites": {"Sn": {"isomer_shift_mm_per_s": 0.09, "quadrupole_splitting_mm_per_s": -0.13, "Vzz_1e21_V_per_m2": 1.49, "asymmetry": 0.45, "Vzz_axis": "at 66° to its shortest bond (to O)"}}}, "ground_state": {"method": "r²SCAN", "program": "dft", "energy_above_hull_meV_per_atom": 46, "magnetic_order": "none"}, "notes_on_the_results": {"notes": ["By Löwdin's projections, Sn's valence shell holds 0.77 s and 1.51 p electrons, of which the p orbital along the axis of Vzz holds 0.50 electrons, and the two across it 0.50 each on average. These counts move charge from anions to cations, so they compare only between sites with like neighbours, and to about 0.03 electron. In our tests an imbalance of under 0.2 electron followed the gradient poorly. In a few test crystals an s electron was worth about +3.6 mm/s of shift, and a p electron −0.4."]}, "run_times": {"this_property": ["r²SCAN single point with electric field gradients (20 atoms, 150 k-points): 36 s on 4 vCPUs (AMD EPYC).", "r²SCAN single point (20 atoms, 150 k-points): 56 s on 4 vCPUs (AMD EPYC).", "Together these used 6.1 vCPU-minutes."]}}